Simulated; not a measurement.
{"formula": "RbPt2Se3", "space_group": "R-3m", "property": "infrared spectrum", "method": {"name": "r²SCAN+rVV10, from the harmonic vibrations at Γ and the Born charges, with the response to a field in r²SCAN", "program": "dft", "known_error": "In our tests of r²SCAN on 200 measured infrared and Raman lines of 41 crystals, half of the frequencies were within 1.6% and nine in ten within 7%, soft ones worst, but no intensity was compared with a measurement."}, "notes": ["By symmetry, the optical modes are 3A1g + 4Eg, seen in Raman spectra alone; 5A2u + 7Eu, seen in infrared spectra alone; and 2A1u + A2g, seen in neither.", "Only a few kinds of bond are examined in naming a mode's motion, so it may also stretch others.", "The lines are at their harmonic, transverse frequencies. Stability away from Γ wasn't calculated. Intensities are areas, averaged over directions and for a mole of the formula as it's written. A relative one has the largest as 100, and is null where symmetry forbids the line. Brackets give the direction of the field that is absorbed. Only the main shares of the kinetic energy are given.", "The values leave out spin–orbit coupling.", "The remaining notes are on the crystal's structure and ground state.", "The gap in r²SCAN+rVV10 is typically 20 to 30% too narrow, by our tests.", "With spin–orbit coupling a gap in r²SCAN+rVV10 is usually too narrow, so it needn't be nearer the real one than the gap without."], "structure": {"cell": {"a": 7.387, "c": 19.98}, "sites": [["Rb", "6c", 0, 0, 0.1999], ["Pt", "3a", 0, 0, 0], ["Pt", "9e", 0.5, 0, 0], ["Se", "18h", 0.1626, 0.8374, 0.6038]], "relaxed_in": "r²SCAN+rVV10", "starting_structure": "a calculated one from the Materials Project"}, "values": {"infrared_active_lines": 12, "strongest_line_cm-1": 228, "its_intensity_km_per_mol": 103, "total_intensity_km_per_mol": 219, "highest_polar_longitudinal_frequency_cm-1": 232, "lines": [{"frequency_cm-1": 44, "symmetry": "Eu (⊥ c)", "relative_intensity": 14, "raman_active": false, "kinetic_energy": "Rb 64%, Pt 25%"}, {"frequency_cm-1": 63, "symmetry": "Eg", "relative_intensity": null, "raman_active": true, "kinetic_energy": "Rb 100%"}, {"frequency_cm-1": 78, "symmetry": "A2u (∥ c)", "relative_intensity": 10, "raman_active": false, "kinetic_energy": "Pt 46%, Rb 32%, Se 22%"}, {"frequency_cm-1": 79, "symmetry": "Eu (⊥ c)", "relative_intensity": 10, "raman_active": false, "kinetic_energy": "Pt 54%, Se 25%, Rb 20%"}, {"frequency_cm-1": 90, "symmetry": "A1g", "relative_intensity": null, "raman_active": true, "kinetic_energy": "Rb 99%"}, {"frequency_cm-1": 93, "symmetry": "Eu (⊥ c)", "relative_intensity": 10, "raman_active": false, "kinetic_energy": "Pt 87%"}, {"frequency_cm-1": 97, "symmetry": "A1u", "relative_intensity": null, "raman_active": false, "kinetic_energy": "Pt 63%, Se 37%"}, {"frequency_cm-1": 105, "symmetry": "A2u (∥ c)", "relative_intensity": 22, "raman_active": false, "kinetic_energy": "Rb 52%, Pt 36%"}, {"frequency_cm-1": 124, "symmetry": "A2u (∥ c)", "relative_intensity": 6, "raman_active": false, "kinetic_energy": "Pt 89%"}, {"frequency_cm-1": 157, "symmetry": "Eu (⊥ c)", "relative_intensity": 0, "raman_active": false, "kinetic_energy": "Pt 54%, Se 46%"}, {"frequency_cm-1": 168, "symmetry": "Eg", "relative_intensity": null, "raman_active": true, "kinetic_energy": "Se 100%"}, {"frequency_cm-1": 182, "symmetry": "A2g", "relative_intensity": null, "raman_active": false, "kinetic_energy": "Se 100%", "motion": "stretches Pt–Se"}, {"frequency_cm-1": 183, "symmetry": "Eg", "relative_intensity": null, "raman_active": true, "kinetic_energy": "Se 100%", "motion": "stretches Pt–Se"}, {"frequency_cm-1": 200, "symmetry": "A1g", "relative_intensity": null, "raman_active": true, "kinetic_energy": "Se 99%"}, {"frequency_cm-1": 202, "symmetry": "Eu (⊥ c)", "relative_intensity": 3, "raman_active": false, "kinetic_energy": "Pt 50%, Se 50%", "motion": "stretches Pt–Se"}, {"frequency_cm-1": 211, "symmetry": "A1g", "relative_intensity": null, "raman_active": true, "kinetic_energy": "Se 100%", "motion": "stretches Pt–Se"}, {"frequency_cm-1": 213, "symmetry": "Eg", "relative_intensity": null, "raman_active": true, "kinetic_energy": "Se 100%", "motion": "stretches Pt–Se"}, {"frequency_cm-1": 218, "symmetry": "A2u (∥ c)", "relative_intensity": 4, "raman_active": false, "kinetic_energy": "Se 58%, Pt 42%", "motion": "stretches Pt–Se"}, {"frequency_cm-1": 221, "symmetry": "A1u", "relative_intensity": null, "raman_active": false, "kinetic_energy": "Se 63%, Pt 37%", "motion": "stretches Pt–Se"}, {"frequency_cm-1": 224, "symmetry": "A2u (∥ c)", "relative_intensity": 1, "raman_active": false, "kinetic_energy": "Se 67%, Pt 33%", "motion": "stretches Pt–Se"}, {"frequency_cm-1": 226, "symmetry": "Eu (⊥ c)", "relative_intensity": 32, "raman_active": false, "kinetic_energy": "Se 64%, Pt 36%", "motion": "stretches Pt–Se"}, {"frequency_cm-1": 228, "symmetry": "Eu (⊥ c)", "relative_intensity": 100, "raman_active": false, "kinetic_energy": "Se 60%, Pt 40%", "motion": "stretches Pt–Se"}]}, "ground_state": {"method": "r²SCAN+rVV10", "program": "dft", "energy_above_hull_meV_per_atom": 0, "magnetic_order": "none"}, "notes_on_the_results": {"notes": ["The Born charges, as means over directions and each element's atoms, are 1.32 for Rb, 0.61 for Pt and −0.85 for Se. A line's dipole needn't follow from the mean Born charges, since their principal values run from 1.13 to 1.72 for Rb, from −1.07 to 2.66 for Pt and from −1.32 to −0.39 for Se."]}, "run_times": {"this_property": ["r²SCAN+rVV10 finite-difference Γ-point phonons with their ground state (12 atoms, 108 k-points): 91 s on 16 vCPUs (AMD EPYC).", "r²SCAN DFPT permittivity and Born charges with their ground state (12 atoms, 108 k-points, further k-points of its own for the field's response): 44 s on 16 vCPUs (AMD EPYC).", "Together these used 36 vCPU-minutes."]}}